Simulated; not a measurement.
{"formula": "IrSi", "space_group": "Pnma", "property": "phonon-limited electrical resistivity", "method": {"name": "An attempt at harmonic phonons and their coupling to the electrons by linear response in r²SCAN, without spin–orbit coupling", "program": "dft", "known_error": "In our tests, several metals that have been made had an imaginary phonon in PBEsol, and of the 48 that didn't, three had one in r²SCAN."}, "caution": "The crystal's structure or ground state is in some doubt; see the notes after the results.", "values": {"resistivity_300K_microohm_cm": null}, "structure": {"cell": {"a": 5.542, "b": 3.25, "c": 6.272}, "sites": [["Ir", "4c", 0.0012, 0.25, 0.2053], ["Si", "4c", 0.1813, 0.25, 0.563]], "relaxed_in": "r²SCAN", "starting_structure": "a measured one from the Crystallography Open Database"}, "ground_state": {"method": "r²SCAN", "program": "dft", "energy_above_hull_meV_per_atom": 0, "magnetic_order": "none"}, "notes_on_the_results": {"notes": ["No value is given. In r²SCAN it has an imaginary harmonic phonon, of 3.4i meV at q = (0, 0.2, 0.33) in the reciprocal axes of the cell that is given. The crystal may distort, or be held by its atoms' own motion, or the functional may be wrong. A mode this small can also come from too few k-points. In that phonon, Ir has 59% of the atoms' mean square displacement and Si 41%. That displacement is 61% along b and 38% along c. Of the mean square motion between Ir and its nearest neighbours (Si), 8% is along the bonds and the rest across them. The run stops at the first phonon past about 2.5i meV, so any that it hadn't reached may be more strongly imaginary. There were 3 runs, in which the phonons' mesh, the k-points and the Fermi surface's mesh stood for supercells of the following widths. At 11, 33 and 89 Å, a calculated phonon was imaginary, at 1.9i meV. At 13, 38 and 100 Å, some phonons came out imaginary between the calculated wavevectors. At 16, 33 and 98 Å, a calculated phonon was imaginary, at 3.4i meV. Spin–orbit coupling is left out, which may matter with Ir.", "The remaining notes are on the crystal's structure and ground state.", "Learned potentials relaxed some other structures of this formula and put them higher, and DFT didn't calculate them, so one may still be lower."]}, "run_times": {"this_property": ["r²SCAN single point, 2 runs (8 atoms): 7 s (90 k-points) and 16 s (792 k-points) on 4 vCPUs (AMD EPYC).", "r²SCAN relaxation (8 atoms, 320 k-points, 3 steps): 7 s on 16 vCPUs (AMD EPYC).", "r²SCAN DFPT electron–phonon coupling with its ground state, Boltzmann resistivity and Eliashberg equations, stopped early after an imaginary phonon, 3 runs (8 atoms): from 16 min (324 k-points, 12-point q-mesh) to 41 min (432 k-points, 16-point q-mesh) on 60 vCPUs (Intel Xeon), summing to 78 min.", "Together these used 78 vCPU-hours."]}}